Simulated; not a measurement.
{"title": "Dissociative adsorption, on bare Ti(0001): WCl₅ dissociates at its bond to Cl", "sort": "dissociative adsorption", "process": "Steps of this sort occur in chemical vapour and atomic layer deposition. These molecules and this surface are one of many combinations that were calculated for comparison, and need not be a working process.", "equation": "WCl₅ → WCl₄* + Cl*", "notation": "A star marks what is bound to the surface.", "surface": "bare Ti(0001)", "molecules": ["WCl₅, tungsten pentachloride"], "series": [{"series": "on several surfaces: WCl₅ dissociates at its bond to Cl", "what_changes": "the surface", "here": "bare Ti(0001)"}, {"series": "on bare Ti(0001): MCl₅ dissociates at its bond to Cl", "what_changes": "the central atom M", "here": "W"}], "method": {"slab": "The slab was cut from the bulk crystal, with 4 atomic layers. The lowest 2 are held at the bulk's places. The cell has r²SCAN+rVV10's own lattice constants. For this record DFT relaxed all but the 32 held atoms of the slab's 64 (Ti₆₄), in a periodic cell of 11.71 by 11.71 Å at 120° (1.19 nm²) that is 27.5 Å high.", "dft": "Plane-wave PAW DFT in our DFT code, with a cutoff of 510 eV (around which the plane waves fade out), a 3×3 mesh of k-points centred on Γ, Gaussian smearing of 0.2 eV and a dipole correction. Each gas is one molecule in a box, at the same cutoff. Structures were converged on r²SCAN+rVV10's own forces, to 0.03 eV/Å unless a doubt says otherwise, by our optimiser, in which a learned potential only chooses the next point. Each energy is then a single point with a search for lower electronic states, magnetic ones included. That search keeps the metal's magnetic order.", "search": "Paths were searched with the potential PET-MAD (PET-MAD-S 1.6, learned from r²SCAN without spin), with D3(BJ) added. From 6 choices of reacting atoms it relaxed 206 poses with the bonds half made, tried to climb from 35 of them to saddles, and drove the bonds from 20 other starts, and found 25 paths, repeats included. The choices were of these sorts: over one Ti atom; with the molecule's W brought to a Ti atom bonded to nine Ti, and its Cl to a Ti atom bonded to nine Ti; with only the ligand brought to a Ti atom bonded to nine Ti. A second learned potential made 160 further searches for saddles and relaxed 200 poses of the adsorbed gas. One of the lowest paths was then tried in DFT. A lower path, or another reaction altogether, may exist. Any barrier between the gas and the path's start wasn't searched for in DFT.", "zero_point_terms": "They are harmonic, from the vibrations of 7 atoms at and around the reacting bonds, with all the others held. Each is for r²SCAN+rVV10's own states, and needn't suit a method whose value is between others.", "warnings": "The optimiser's points go through the program's interface for dynamics, which can warn of a trajectory's energy whenever the search jumps to an unrelated structure. A real change of electronic state at a given structure shows against its single point, and is then listed as a doubt."}, "known_errors": ["This sort of step missed our check against measurements. Against 10 barriers from the gas to the dissociation of H₂, CH₄ and NH₃ on elemental metals, derived from experiments, r²SCAN+rVV10 was off by 0.34 eV on average (55% of their mean size), and too low in 9. Of 24 differences over 0.3 eV between those cases, r²SCAN+rVV10 had the right sign in 24, and was off by 0.26 eV (35%) on average. Most of the references are for a rigid face, where ours relaxes. That of H₂ on Ru is on the way in from the gas, where ours is a later saddle. No precursor was checked.", "In 97 random steps of this kind, searched with one potential, a second search with twice the tries found a path more than 0.1 eV lower, or one with no barrier, in 16, where barriers averaged 0.9 eV. Three slower ones hadn't ended, and neither search can find a mechanism that wasn't among its routes.", "On our structures, mostly of non-metals, VASP's single points repeated 133 of r²SCAN+rVV10's barriers to 0.008 eV on average (1% of their mean size), and 159 reaction energies to 0.012 eV (1%). A finer k-mesh moved such values by under 0.01 eV on average (under 1%), and by 0.17 eV at most.", "Energies are electronic ones, extrapolated to no smearing, with no zero-point, thermal or entropy terms and no spin–orbit coupling. They hold for this slab and coverage, and the slab's size wasn't varied for this case."], "doubts": ["Some of these results are doubtful; see the notes after them."], "reacting_bonds": {"site_and_mechanism": "over one Ti atom (as the search began, since a pair that it drew together doesn't meet on the path)", "bonds_to_break": ["W65–Cl67"], "pairs_that_the_search_drew_together": ["W65–Ti57", "Cl67–Ti57"]}, "outcome": "No barrier was found along this path. DFT followed it downhill to the reacted state. It starts 0.89 eV below the reactants apart, with the gas's nearest atom 3.6 Å from one of the surface's. The gas can also stay whole, as the adsorbed complex, and the barrier from that is unknown.", "values": [{"quantity": "barrier from the path's start to its end", "definition": "No saddle was found, in r²SCAN+rVV10. The other methods didn't test that.", "eV": {"r²SCAN+rVV10": 0.0}}, {"quantity": "adsorption energy", "definition": "The energy of the adsorbed complex less that of the reactants apart. It's negative where the gas binds, before it reacts. Only places near the reacting sites were searched.", "eV": {"r²SCAN+rVV10": -8.02, "rev-vdW-DF2": -8.14, "RPBE": -5.72}, "agreement": "The slab's 2 methods with dispersion agree on the sign, and span 0.12 eV, or 1% of r²SCAN+rVV10's value. RPBE, without dispersion, has the same sign as r²SCAN+rVV10.", "zero_point_term_to_add_eV": {"r²SCAN+rVV10": 0.03}}, {"quantity": "reaction energy", "definition": "The energy of the path's end less that of the reactants apart. It's negative where the step releases energy. The product is the minimum in which this path ends, and may not be the lowest.", "eV": {"r²SCAN+rVV10": -8.4, "rev-vdW-DF2": -8.61, "RPBE": -6.12}, "agreement": "The slab's 2 methods with dispersion agree on the sign, and span 0.21 eV, or 2% of r²SCAN+rVV10's value. RPBE, without dispersion, has the same sign as r²SCAN+rVV10.", "zero_point_term_to_add_eV": {"r²SCAN+rVV10": 0.03}}, {"quantity": "reaction energy to the lowest product found", "definition": "The same equation's energy, to the lowest product of a separate search over sites and conformers, which a learned potential proposed and DFT relaxed. No path to that product was calculated. This case's series take this value. Its route or site, before it relaxed: over one Ti atom. In it Cl66 is bonded to Ti55, Ti60 and Ti56.", "eV": {"r²SCAN+rVV10": -9.74, "rev-vdW-DF2": -9.74, "RPBE": -7.29}, "agreement": "The slab's 2 methods with dispersion agree on the sign, and span 0.00 eV, or 0% of r²SCAN+rVV10's value. RPBE, without dispersion, has the same sign as r²SCAN+rVV10."}], "notes": ["rev-vdW-DF2's values are less sure, since the program warned of the surface before the step, the path's end and the adsorbed complex (unconfirmed state).", "In rev-vdW-DF2 the atoms' moments differ much from r²SCAN+rVV10's in the surface before the step, the path's end and the adsorbed complex.", "In RPBE the atoms' moments differ much from r²SCAN+rVV10's in the surface before the step, the path's end and the adsorbed complex."], "states": {"about": "All of these are r²SCAN+rVV10's, unless a key names another method. An atom's number is its place in the cell, and a bonded neighbour is any atom within about 1.3 times the sum of the covalent radii, which at a saddle can be a mere contact. Energies count from the surface before the step, with any arriving gas far away. Bader's charges are left out where their basins were doubtful, and on a slab with covalent bonds between like atoms, where their signs can mislead. Löwdin's are on another scale, and are too positive by the electrons that their orbitals miss, as their mean shows. Atoms' moments are Hirshfeld's. Where a molecule has no bound empty level, its LUMO is a state of its box. A d band's centre is taken from 10 eV below the Fermi level to 5 eV above. The dipole is the whole cell's, and is positive where its positive end is on top.", "in_order": [{"state": "the surface before the step", "is": "a minimum", "bonded_neighbours_Å": {"Ti57": "9 Ti at 2.77 to 2.93"}, "loewdin_charges_e": {"Ti57": 0.2, "mean of all atoms": 0.18}, "moments_muB": {"cell": 0.58, "Ti57": -1.5}, "work_function_eV": 4.06, "d_band_centres_from_the_fermi_level_eV": {"Ti57": 1.01}, "cell's_moment_by_method_muB": {"r²SCAN+rVV10": 0.6, "rev-vdW-DF2": 13.9, "RPBE": 1.9}, "dipole_e_Å": 0.01}, {"state": "the arriving gas", "is": "a molecule of WCl₅", "lengths_Å": {"W65–Cl67": 2.24}, "bonded_neighbours_Å": {"W65": "Cl70 2.23, Cl69 2.23, Cl67 2.24, Cl68 2.31, Cl66 2.31", "Cl67": "W65 2.24"}, "bader_charges_e": {"W65": 2.25, "Cl67": -0.43}, "loewdin_charges_e": {"W65": 1.23, "Cl67": -0.16, "mean of all atoms": 0.05}, "moments_muB": {"molecule": 1.0, "W65": 0.74}, "homo_lumo_gap_eV": {"r²SCAN+rVV10": 0.53}}, {"state": "the adsorbed complex", "is": "a minimum off the path, the lowest that was found with the gas whole, which may lie at another site", "energy_eV": -8.02, "lengths_Å": {"W65–Cl67": 2.57, "W65–Ti57": 2.54, "W65–Ti56": 2.68}, "bonded_neighbours_Å": {"Ti56": "Cl70 2.56, Cl66 2.60, W65 2.68, 9 Ti at 2.79 to 3.02", "Ti57": "W65 2.54, Cl67 2.58, 9 Ti at 2.61 to 3.02", "W65": "Cl69 2.40, Cl70 2.48, Cl68 2.51, Cl67 2.57, Cl66 2.62, Ti57 2.54, Ti56 2.68, Ti60 2.68, Ti53 3.40", "Cl67": "Ti62 2.54, Ti58 2.54, Ti57 2.58, W65 2.57"}, "loewdin_charges_e": {"Ti56": 0.27, "Ti57": 0.15, "W65": 0.44, "Cl67": -0.2, "mean of all atoms": 0.16}, "moments_muB": {"cell": 6.45, "Ti56": -0.52, "Ti57": -0.09, "W65": 0.15, "Cl67": -0.08}, "work_function_eV": 4.92, "dipole_e_Å": -0.54, "other_bonds_since_the_reactants": "Ti52–Cl66, Ti53–W65, Ti53–Cl66, Ti55–Cl70, Ti56–W65, Ti56–Cl66, Ti56–Cl70, Ti58–Cl67 and 5 more formed"}, {"state": "the path's start", "is": "no minimum, but the point from which DFT's free relaxation began, as the potential's search placed it", "energy_eV": -0.89, "lengths_Å": {"W65–Cl67": 2.36, "W65–Ti57": 4.96, "Cl67–Ti57": 4.87}}, {"state": "the path's end", "is": "a minimum", "energy_eV": -8.4, "lengths_Å": {"W65–Cl67": 3.81, "W65–Ti57": 2.43, "Cl67–Ti57": 4.25}, "bonded_neighbours_Å": {"Ti57": "W65 2.43, Cl66 2.62, 9 Ti at 2.69 to 2.99", "W65": "Cl70 2.34, Cl68 2.47, Cl69 2.50, Cl66 2.62, Ti57 2.43, Ti62 2.75, Ti58 2.90, Ti61 3.15", "Cl67": "Ti54 2.40, Ti53 2.50, Ti58 2.53"}, "loewdin_charges_e": {"Ti57": 0.16, "W65": 0.33, "Cl67": -0.28, "mean of all atoms": 0.16}, "moments_muB": {"cell": 7.55, "Ti57": -0.05, "W65": 0.2, "Cl67": -0.1}, "work_function_eV": 4.47, "dipole_e_Å": -0.25, "other_bonds_since_the_reactants": "Ti50–Cl68, Ti53–Cl67, Ti54–Cl67, Ti56–Cl66, Ti57–Cl66, Ti58–W65, Ti58–Cl67, Ti58–Cl69 and 7 more formed"}]}, "structures": {"about": "Positions in Å of the reacting groups and the atoms that hold them, with the vacuum along +z. The slab is periodic in its plane, so two bonded atoms may be printed a cell apart. The minima and saddles are r²SCAN+rVV10's.", "the path's start": "Ti50 11.71 3.38 12.99; Ti53 4.39 0.84 13.02; Ti54 2.93 3.38 12.99; Ti56 5.85 -1.69 12.99; Ti57 7.32 0.83 13.06; Ti58 5.86 3.37 13.00; Ti60 8.78 -1.69 12.98; Ti61 10.25 0.84 12.98; Ti62 8.78 3.37 13.00; Ti63 7.32 5.91 12.99; W65 7.16 1.49 17.97; Cl66 7.36 -0.25 16.52; Cl67 4.95 1.80 17.20; Cl68 9.35 1.15 18.67; Cl69 7.72 3.50 17.10; Cl70 6.41 1.25 20.06", "the path's end": "Ti50 11.74 3.42 12.97; Ti53 4.40 0.85 13.09; Ti54 2.87 3.40 12.93; Ti56 5.88 -1.71 13.03; Ti57 7.38 0.80 12.76; Ti58 6.01 3.24 13.21; Ti60 8.78 -1.75 13.04; Ti61 10.17 0.83 13.01; Ti62 8.85 3.40 12.90; Ti63 7.26 5.86 12.98; W65 7.86 1.81 14.92; Cl66 7.40 -0.77 14.86; Cl67 4.14 2.64 14.81; Cl68 10.24 2.46 14.85; Cl69 7.55 4.29 14.98; Cl70 6.48 1.58 16.79"}, "notes_on_the_results": {"doubts": ["This slab's lowest state is magnetic in r²SCAN+rVV10, and more weakly so in RPBE, which wasn't checked against a measurement.", "The program warned of the lowest product in rev-vdW-DF2 (unconfirmed state).", "An adsorbate that quenches this slab's large moments in r²SCAN+rVV10 pays for that, so it may bind too weakly there."]}, "run_times": ["search for the step's paths with the learned potential PET-MAD and D3(BJ) (70 atoms): 1,538 s on 16 vCPUs (AMD EPYC).", "first guesses at the step's saddles with the learned potential PET-MAD and D3(BJ) (70 atoms): 166 s on 16 vCPUs (Intel Xeon).", "searches for saddles and their ends with a learned potential, and not DFT, 3 runs (70 atoms): 8 to 45 s each on one shared H100.", "turning groups about their bonds, with no energies: 3 s on 4 vCPUs (Intel Xeon).", "relaxations with a learned potential, and not DFT, 2 runs (70 atoms): 37 to 54 s each on one shared H100.", "checks of the proposed structures with the learned potential PET-MAD and D3(BJ), 2 runs (70 atoms): 20 to 138 s each on 8 vCPUs (AMD EPYC).", "r²SCAN+rVV10 relaxation in our DFT code, with the learned potential PET-MAD choosing the steps, 7 runs (64 to 70 atoms): 422 to 1,055 s each on 32 vCPUs (AMD EPYC, Intel Xeon).", "r²SCAN+rVV10 single point in our DFT code, with a search for lower electronic states, 9 runs (64 to 70 atoms): 292 to 932 s each on 32 vCPUs (AMD EPYC, Intel Xeon).", "r²SCAN+rVV10 relaxation of a molecule in our DFT code, with the learned potential PET-MAD choosing the steps (6 atoms): 114 s on 8 vCPUs (AMD EPYC).", "r²SCAN+rVV10 single point of a molecule in our DFT code, with a search for lower electronic states (6 atoms): 55 s on 8 vCPUs (AMD EPYC).", "r²SCAN+rVV10 search for saddles and their ends in our DFT code, with the learned potential PET-MAD choosing the steps (70 atoms): 10,084 s on 32 vCPUs (AMD EPYC).", "search for the lowest product with the learned potential PET-MAD and D3(BJ) (70 atoms): 339 s on 16 vCPUs (AMD EPYC).", "rev-vdW-DF2 single point in our DFT code, with a search for lower electronic states, 2 runs (64 to 70 atoms): 1,256 to 1,999 s each on 32 vCPUs (AMD EPYC, Intel Xeon).", "RPBE single point in our DFT code, with a search for lower electronic states, 2 runs (64 to 70 atoms): 211 to 215 s each on 32 vCPUs (AMD EPYC).", "rev-vdW-DF2 single point of a molecule in our DFT code, with a search for lower electronic states (6 atoms): 60 s on 8 vCPUs (AMD EPYC).", "RPBE single point of a molecule in our DFT code, with a search for lower electronic states (6 atoms): 35 s on 8 vCPUs (AMD EPYC).", "rev-vdW-DF2 single points on 2 structures in our DFT code, with a search for lower electronic states (70 atoms): 1,543 s on 32 vCPUs (AMD EPYC).", "RPBE single points on 2 structures in our DFT code, with a search for lower electronic states (70 atoms): 596 s on 32 vCPUs (AMD EPYC).", "r²SCAN+rVV10 force constants by finite differences in our DFT code, 3 runs (64 to 70 atoms): 542 to 2,996 s each on 32 vCPUs (AMD EPYC, Intel Xeon).", "r²SCAN+rVV10 force constants by finite differences in our DFT code (6 atoms): 316 s on 8 vCPUs (AMD EPYC)."]}